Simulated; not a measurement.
{"formula": "Ti3Si", "space_group": "I4/mmm", "property": "electric field gradients and quadrupole couplings", "method": {"name": "r²SCAN", "program": "dft", "known_error": "In our tests on 74 crystals, 83 quadrupole couplings of various elements lay typically 10% from the measured ones, and within 25% four times in five, though small ones can be far off."}, "notes": ["The gradients are for atoms at rest. Vzz is the tensor's principal value of largest size. A coupling is the size of eQVzz/h, for the isotope's tabulated quadrupole moment Q (Stone, IAEA, INDC(NDS)-0833, 2021). A site's number counts its element's sites in the structure's order."], "caution": "Some of these results are doubtful; see the notes after them.", "values": {"sites": {"Ti1": {"Vzz_1e21_V_per_m2": -8.42, "asymmetry": 0.0, "Vzz_axis": "along c", "isotope": "49Ti", "quadrupole_coupling_size_MHz": 50.3, "highest_NQR_line_MHz": 10.8}, "Ti2": {"Vzz_1e21_V_per_m2": 0.79, "asymmetry": 0.0, "Vzz_axis": "along c", "isotope": "49Ti", "quadrupole_coupling_size_MHz": 4.69, "highest_NQR_line_MHz": 1.01}, "Si": {"Vzz_1e21_V_per_m2": 0.48, "asymmetry": 0.0}}}, "structure": {"cell": {"a": 3.84, "c": 8.476}, "sites": [["Ti", "2a", 0, 0, 0], ["Ti", "4d", 0, 0.5, 0.25], ["Si", "2b", 0, 0, 0.5]], "relaxed_in": "r²SCAN", "starting_structure": "a calculated one from the Open Quantum Materials Database"}, "ground_state": {"method": "r²SCAN", "program": "dft", "energy_above_hull_meV_per_atom": 100, "magnetic_order": "none"}, "notes_on_the_results": {"notes": ["At Si, a coarser mesh of k-points may change the gradient by up to a quarter, or by 0.04 × 10²¹ V/m² where it is small.", "The remaining notes are on the crystal's structure and ground state.", "Another structure of this formula, one from the Materials Project in space group P4_2/n, lies 91 meV per atom below the crystal."]}, "run_times": {"this_property": ["r²SCAN single point with electric field gradients (4 atoms, 16,200 k-points): 11 s on 16 vCPUs (AMD EPYC).", "r²SCAN single point with electric field gradients (4 atoms, 6,615 k-points): 18 s on 4 vCPUs (Intel Xeon).", "Together these used 4.1 vCPU-minutes."]}}